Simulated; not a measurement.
{"formula": "CaSi2O5", "space_group": "C2/c", "property": "the elastic constants, and the bulk, shear and Young's moduli", "method": {"name": "small strains, starting from the crystal as relaxed in vdW-DF3-opt2", "program": "VASP 6.6.1", "run_in": "vdW-DF3-opt2", "as_run": ["VASP strained the relaxed crystal, in vdW-DF3-opt2."], "by_quantity": ["bulk modulus: vdW-DF3-opt2, Hill's mean"], "in_general": "The cell is strained slightly along each independent direction, its atoms are relaxed, and the elastic constants are read from the stresses, in the ground state's own method and magnetic order. The moduli are Hill's means for a dense polycrystal at 0 K. They say how a perfect crystal gives at first, and nothing of when it yields or breaks. Our DFT code, VASP or ABINIT gives the forces and stresses, and our own scripts fit the constants to them. Outside our DFT code they also relax the atoms, and they correct VASP's stress for its cutoff."}, "notes": ["VASP strained the relaxed crystal, in vdW-DF3-opt2."], "caution": "Some of these results are doubtful; see the notes after them.", "values": {"bulk_modulus_in_GPa": 170, "shear_modulus_in_GPa": 60, "Young's_modulus_in_GPa": 161}, "structure": {"cell": {"a": 6.357, "b": 8.428, "c": 6.575, "beta": 113.19}, "sites": [["Ca", "4e", 0, 0.3292, 0.25], ["Si", "4a", 0, 0, 0], ["Si", "4e", 0, 0.6857, 0.25], ["O", "4e", 0, 0.061, 0.25], ["O", "8f", 0.098, 0.2005, 0.6039], ["O", "8f", 0.1967, 0.4337, 0.9161]], "relaxed_in": "vdW-DF3-opt2", "starting_structure": "a guess that was made from an entry of the Crystallography Open Database, and that a learned potential may have relaxed"}, "notes_on_the_results": {"notes": ["Elastic constants in GPa (atoms relaxed under strains of about 1%, x along a and y in the plane of a and b): C₁₁ = 261, C₁₂ = 86.8, C₁₃ = 90.3, C₂₂ = 390, C₂₃ = 111, C₃₃ = 357, C₄₄ = 21.4, C₅₅ = 109, C₆₆ = 88.4, C₁₅ = 50.7, C₂₅ = 11.0, C₃₅ = −7.1, C₄₆ = 34.0.", "A polycrystal, by Hill's mean: bulk modulus 170 GPa, shear modulus 59.9 GPa, Young's modulus 161 GPa, Poisson's ratio 0.34. The crystal is so anisotropic that the mean is only a rough guide, since Reuss's and Voigt's bounds put the shear modulus between 28.1 and 91.7 GPa."]}, "run_times": {"this_calculation": ["The learned potential PET-OMat, finite-difference Hessian to precondition DFT's relaxation, 9 runs (16 atoms): 10 to 14 s each on 4 vCPUs (AMD EPYC), summing to 1.8 min.", "VASP, vdW-DF3-opt2 relaxation in a fixed cell for the elastic constants, 9 runs (16 atoms, 120 k-points): from 66 s (2 steps) to 8.9 min (4 steps) on 32 vCPUs, summing to 29 min.", "Together these used 15 vCPU-hours."]}}